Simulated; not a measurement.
{"series": "A molecule breaks one of its bonds on a bare surface (the etchant: HF)", "what_changes": "the surface and its site", "about": "These values are gathered from the members' own records, and the series may have further members that aren't given here. A pair of members is compared in the methods that have both. The methods disagree on it if two put it in opposite orders, each by more than any stated margin, and it's otherwise too close to tell if one is within that margin. Signs are counted likewise. A percentage is null where the mean size is within the margin. Agreement between methods doesn't show that they're right.", "quantities": [{"quantity": "the barrier from the lowest earlier minimum on the surface to the saddle, in eV", "methods_and_checks": [{"for": ["bare Ag(111)", "bare Al(111)", "bare C54-TiSi₂(001)", "bare CoSi₂(111), ending in a Si–Co–Si trilayer", "bare Cu(100)", "bare Cu(110)", "bare Cu(111)", "bare Ir(111)", "bare Mo(110)", "bare Nb(110)", "bare NiAl(110)", "bare NiSi(010), in the setting Pnma, whose b is the shortest axis", "bare Pt(111)", "bare Re(0001)", "bare Rh(111)", "bare Ru(0001)", "bare Ru(10-10)", "bare RuAl(110)", "bare Ta(110)", "bare TaC(100)", "bare TiC(100)", "bare TiN(111), ending in Ti", "bare W(110)", "bare WC(0001), ending in W", "bare θ-TaN(0001), ending in Ta"], "about": "Plane-wave PAW DFT on slabs in the DFT code, with no zero-point terms. A learned potential proposed the structures, r²SCAN+rVV10 converged them, and any other method is a single point on those. This sort of step hasn't been checked against measurements. Where 17 saddles from the same search were set against experiments, mostly for small molecules on silicon and metals, r²SCAN+rVV10's energy from the gas was off by 0.38 eV on average (70% of their mean size), and too low in 16. In a related check of 14 measured bonds of H, O, Cl and I atoms to metals, r²SCAN+rVV10 overbound by a mean 12% (28% in the four with a halogen), where RPBE erred by 5%. RPBE has no dispersion term, so can put a state that dispersion binds, as it does a large adsorbed molecule, far too high. The methods' agreement is therefore also counted without it."}, {"for": ["bare Co(0001)", "bare Ni(100)", "bare Ni(111)", "bare Pd(111)", "bare Ti(0001)"], "about": "Plane-wave PAW DFT on slabs in the DFT code, with no zero-point terms. A learned potential proposed the structures, r²SCAN+rVV10 converged them, and any other method is a single point on those. This sort of step hasn't been checked against measurements. Where 17 saddles from the same search were set against experiments, mostly for small molecules on silicon and metals, r²SCAN+rVV10's energy from the gas was off by 0.38 eV on average (70% of their mean size), and too low in 16. In a related check of 14 measured bonds of H, O, Cl and I atoms to metals, r²SCAN+rVV10 overbound by a mean 12% (28% in the four with a halogen), where RPBE erred by 5%. The methods' agreement is therefore also counted without them."}], "members": [{"member": "bare Ag(111)", "r²SCAN+rVV10": 1.15, "rev-vdW-DF2": 1.22, "RPBE": 1.46}, {"member": "bare Al(111)", "r²SCAN+rVV10": 0.23, "rev-vdW-DF2": 0.24, "RPBE": 0.45}, {"member": "bare C54-TiSi₂(001)", "note": "Its own record lists a doubt.", "r²SCAN+rVV10": 0.03, "rev-vdW-DF2": 0.02, "RPBE": 0.05}, {"member": "bare Co(0001)", "r²SCAN+rVV10": 0.52, "rev-vdW-DF2": 0.47, "RPBE": 0.61}, {"member": "bare CoSi₂(111), ending in a Si–Co–Si trilayer", "r²SCAN+rVV10": 0.24, "rev-vdW-DF2": 0.34, "RPBE": 0.54}, {"member": "bare Cu(100)", "r²SCAN+rVV10": 0.46, "rev-vdW-DF2": 0.56, "RPBE": 0.78}, {"member": "bare Cu(110)", "r²SCAN+rVV10": 0.38, "rev-vdW-DF2": 0.43, "RPBE": 0.59}, {"member": "bare Cu(111)", "r²SCAN+rVV10": 0.78, "rev-vdW-DF2": 0.88, "RPBE": 1.12}, {"member": "bare Ir(111)", "rev-vdW-DF2": 0.54, "RPBE": 0.7}, {"member": "bare Mo(110)", "r²SCAN+rVV10": 0.12, "rev-vdW-DF2": 0.1, "RPBE": 0.16}, {"member": "bare Nb(110)", "note": "A path with no barrier was found."}, {"member": "bare Ni(100)", "r²SCAN+rVV10": 0.09, "rev-vdW-DF2": 0.21}, {"member": "bare Ni(111)", "r²SCAN+rVV10": 0.48, "rev-vdW-DF2": 0.51, "RPBE": 0.63}, {"member": "bare NiAl(110)", "r²SCAN+rVV10": 0.1, "rev-vdW-DF2": 0.11, "RPBE": 0.21}, {"member": "bare NiSi(010), in the setting Pnma, whose b is the shortest axis", "note": "A path with no barrier was found."}, {"member": "bare Pd(111)", "note": "Its own record lists a doubt.", "r²SCAN+rVV10": 0.82, "rev-vdW-DF2": 0.83, "RPBE": 1.03}, {"member": "bare Pt(111)", "note": "Its own record lists a doubt.", "r²SCAN+rVV10": 0.74, "rev-vdW-DF2": 0.78, "RPBE": 0.98}, {"member": "bare Re(0001)", "r²SCAN+rVV10": 0.25, "rev-vdW-DF2": 0.24, "RPBE": 0.33}, {"member": "bare Rh(111)", "note": "Its own record lists a doubt.", "r²SCAN+rVV10": 0.56, "rev-vdW-DF2": 0.55, "RPBE": 0.7}, {"member": "bare Ru(0001)", "r²SCAN+rVV10": 0.38, "rev-vdW-DF2": 0.36, "RPBE": 0.46}, {"member": "bare Ru(10-10)", "note": "Its own record lists a doubt.", "rev-vdW-DF2": 0.26, "RPBE": 0.39}, {"member": "bare RuAl(110)", "note": "Its own record lists a doubt.", "r²SCAN+rVV10": 0.25, "rev-vdW-DF2": 0.19, "RPBE": 0.3}, {"member": "bare Ta(110)", "note": "A path with no barrier was found."}, {"member": "bare TaC(100)", "note": "Its path leads to F (on 1 Ta) + H (on 1 C), in a form 0.50 eV above the lowest product found in r²SCAN+rVV10. The barrier to that one wasn't calculated.", "r²SCAN+rVV10": 0.05, "rev-vdW-DF2": 0.06, "RPBE": 0.09}, {"member": "bare Ti(0001)", "note": "A path with no barrier was found."}, {"member": "bare TiC(100)", "r²SCAN+rVV10": 0.02, "rev-vdW-DF2": 0.03, "RPBE": 0.07}, {"member": "bare TiN(111), ending in Ti", "note": "Its own record lists a doubt.", "r²SCAN+rVV10": 0.01, "rev-vdW-DF2": 0.0, "RPBE": 0.02}, {"member": "bare W(110)", "r²SCAN+rVV10": 0.09, "rev-vdW-DF2": 0.08, "RPBE": 0.13}, {"member": "bare WC(0001), ending in W", "note": "Its path leads to F (on 1 W) + H (on 3 W), in a form 0.75 eV above the lowest product found in r²SCAN+rVV10. The barrier to that one wasn't calculated.", "r²SCAN+rVV10": 0.09, "rev-vdW-DF2": 0.06, "RPBE": 0.12}, {"member": "bare θ-TaN(0001), ending in Ta", "note": "A path with no barrier was found."}]}, {"quantity": "the largest rise on the whole way from the reactants to the products, any desorption included, in eV", "methods_and_checks": [{"for": ["bare Ag(111)", "bare Al(111)", "bare C54-TiSi₂(001)", "bare CoSi₂(111), ending in a Si–Co–Si trilayer", "bare Cu(100)", "bare Cu(110)", "bare Cu(111)", "bare Ir(111)", "bare Mo(110)", "bare Nb(110)", "bare NiAl(110)", "bare NiSi(010), in the setting Pnma, whose b is the shortest axis", "bare Pt(111)", "bare Re(0001)", "bare Rh(111)", "bare Ru(0001)", "bare Ru(10-10)", "bare RuAl(110)", "bare Ta(110)", "bare TaC(100)", "bare TiC(100)", "bare TiN(111), ending in Ti", "bare W(110)", "bare WC(0001), ending in W", "bare θ-TaN(0001), ending in Ta"], "about": "Plane-wave PAW DFT on slabs in the DFT code, with no zero-point terms. A learned potential proposed the structures, r²SCAN+rVV10 converged them, and any other method is a single point on those. This sort of step hasn't been checked against measurements. Where 17 saddles from the same search were set against experiments, mostly for small molecules on silicon and metals, r²SCAN+rVV10's energy from the gas was off by 0.38 eV on average (70% of their mean size), and too low in 16. In a related check of 14 measured bonds of H, O, Cl and I atoms to metals, r²SCAN+rVV10 overbound by a mean 12% (28% in the four with a halogen), where RPBE erred by 5%. RPBE has no dispersion term, so can put a state that dispersion binds, as it does a large adsorbed molecule, far too high. The methods' agreement is therefore also counted without it."}, {"for": ["bare Co(0001)", "bare Ni(100)", "bare Ni(111)", "bare Pd(111)", "bare Ti(0001)"], "about": "Plane-wave PAW DFT on slabs in the DFT code, with no zero-point terms. A learned potential proposed the structures, r²SCAN+rVV10 converged them, and any other method is a single point on those. This sort of step hasn't been checked against measurements. Where 17 saddles from the same search were set against experiments, mostly for small molecules on silicon and metals, r²SCAN+rVV10's energy from the gas was off by 0.38 eV on average (70% of their mean size), and too low in 16. In a related check of 14 measured bonds of H, O, Cl and I atoms to metals, r²SCAN+rVV10 overbound by a mean 12% (28% in the four with a halogen), where RPBE erred by 5%. The methods' agreement is therefore also counted without them."}], "members": [{"member": "bare Ag(111)", "r²SCAN+rVV10": 1.15, "rev-vdW-DF2": 1.22, "RPBE": 1.46}, {"member": "bare Al(111)", "r²SCAN+rVV10": 0.23, "rev-vdW-DF2": 0.24, "RPBE": 0.45}, {"member": "bare C54-TiSi₂(001)", "note": "Its own record lists a doubt.", "r²SCAN+rVV10": 0.03, "rev-vdW-DF2": 0.02, "RPBE": 0.05}, {"member": "bare Co(0001)", "r²SCAN+rVV10": 0.52, "rev-vdW-DF2": 0.47, "RPBE": 0.7}, {"member": "bare CoSi₂(111), ending in a Si–Co–Si trilayer", "r²SCAN+rVV10": 0.24, "rev-vdW-DF2": 0.34, "RPBE": 0.54}, {"member": "bare Cu(100)", "r²SCAN+rVV10": 0.46, "rev-vdW-DF2": 0.56, "RPBE": 0.81}, {"member": "bare Cu(110)", "r²SCAN+rVV10": 0.38, "rev-vdW-DF2": 0.43, "RPBE": 0.59}, {"member": "bare Cu(111)", "r²SCAN+rVV10": 0.78, "rev-vdW-DF2": 0.88, "RPBE": 1.12}, {"member": "bare Ir(111)", "rev-vdW-DF2": 0.54, "RPBE": 0.81}, {"member": "bare Mo(110)", "r²SCAN+rVV10": 0.12, "rev-vdW-DF2": 0.1, "RPBE": 0.16}, {"member": "bare Nb(110)", "note": "A path with no barrier was found. The rise from the adsorbed complex is unknown."}, {"member": "bare Ni(100)", "r²SCAN+rVV10": 0.09, "rev-vdW-DF2": 0.21, "RPBE": 0.54}, {"member": "bare Ni(111)", "r²SCAN+rVV10": 0.48, "rev-vdW-DF2": 0.51, "RPBE": 0.76}, {"member": "bare NiAl(110)", "r²SCAN+rVV10": 0.1, "rev-vdW-DF2": 0.11, "RPBE": 0.25}, {"member": "bare NiSi(010), in the setting Pnma, whose b is the shortest axis", "note": "A path with no barrier was found. The rise from the adsorbed complex is unknown."}, {"member": "bare Pd(111)", "note": "Its own record lists a doubt.", "r²SCAN+rVV10": 0.82, "rev-vdW-DF2": 0.83, "RPBE": 1.06}, {"member": "bare Pt(111)", "note": "Its own record lists a doubt.", "r²SCAN+rVV10": 0.74, "rev-vdW-DF2": 0.78, "RPBE": 1.02}, {"member": "bare Re(0001)", "r²SCAN+rVV10": 0.25, "rev-vdW-DF2": 0.24, "RPBE": 0.38}, {"member": "bare Rh(111)", "note": "Its own record lists a doubt.", "r²SCAN+rVV10": 0.56, "rev-vdW-DF2": 0.55, "RPBE": 0.78}, {"member": "bare Ru(0001)", "r²SCAN+rVV10": 0.38, "rev-vdW-DF2": 0.36, "RPBE": 0.55}, {"member": "bare Ru(10-10)", "note": "Its own record lists a doubt.", "rev-vdW-DF2": 0.26, "RPBE": 0.39}, {"member": "bare RuAl(110)", "note": "Its own record lists a doubt.", "r²SCAN+rVV10": 0.25, "rev-vdW-DF2": 0.19, "RPBE": 0.3}, {"member": "bare Ta(110)", "note": "No saddle was found.", "r²SCAN+rVV10": 0.0}, {"member": "bare TaC(100)", "note": "Its path leads to F (on 1 Ta) + H (on 1 C), in a form 0.50 eV above the lowest product found in r²SCAN+rVV10. The barrier to that one wasn't calculated.", "r²SCAN+rVV10": 0.05, "rev-vdW-DF2": 0.06, "RPBE": 0.09}, {"member": "bare Ti(0001)", "note": "No saddle was found. Its own record lists a doubt.", "r²SCAN+rVV10": 0.0}, {"member": "bare TiC(100)", "r²SCAN+rVV10": 0.02, "rev-vdW-DF2": 0.03, "RPBE": 0.07}, {"member": "bare TiN(111), ending in Ti", "note": "Its own record lists a doubt.", "r²SCAN+rVV10": 0.01, "rev-vdW-DF2": 0.0, "RPBE": 0.02}, {"member": "bare W(110)", "r²SCAN+rVV10": 0.09, "rev-vdW-DF2": 0.08, "RPBE": 0.13}, {"member": "bare WC(0001), ending in W", "note": "Its path leads to F (on 1 W) + H (on 3 W), in a form 0.75 eV above the lowest product found in r²SCAN+rVV10. The barrier to that one wasn't calculated.", "r²SCAN+rVV10": 0.09, "rev-vdW-DF2": 0.06, "RPBE": 0.12}, {"member": "bare θ-TaN(0001), ending in Ta", "note": "No saddle was found. Its own record lists a doubt.", "r²SCAN+rVV10": 0.0}]}, {"quantity": "the saddle's energy from the gas, in eV", "methods_and_checks": [{"for": ["bare Ag(111)", "bare Al(111)", "bare C54-TiSi₂(001)", "bare CoSi₂(111), ending in a Si–Co–Si trilayer", "bare Cu(100)", "bare Cu(110)", "bare Cu(111)", "bare Ir(111)", "bare Mo(110)", "bare Nb(110)", "bare NiAl(110)", "bare NiSi(010), in the setting Pnma, whose b is the shortest axis", "bare Pt(111)", "bare Re(0001)", "bare Rh(111)", "bare Ru(0001)", "bare Ru(10-10)", "bare RuAl(110)", "bare Ta(110)", "bare TaC(100)", "bare TiC(100)", "bare TiN(111), ending in Ti", "bare W(110)", "bare WC(0001), ending in W", "bare θ-TaN(0001), ending in Ta"], "about": "Plane-wave PAW DFT on slabs in the DFT code, with no zero-point terms. A learned potential proposed the structures, r²SCAN+rVV10 converged them, and any other method is a single point on those. This sort of step hasn't been checked against measurements. Where 17 saddles from the same search were set against experiments, mostly for small molecules on silicon and metals, r²SCAN+rVV10's energy from the gas was off by 0.38 eV on average (70% of their mean size), and too low in 16. In a related check of 14 measured bonds of H, O, Cl and I atoms to metals, r²SCAN+rVV10 overbound by a mean 12% (28% in the four with a halogen), where RPBE erred by 5%. RPBE has no dispersion term, so can put a state that dispersion binds, as it does a large adsorbed molecule, far too high. The methods' agreement is therefore also counted without it."}, {"for": ["bare Co(0001)", "bare Ni(100)", "bare Ni(111)", "bare Pd(111)", "bare Ti(0001)"], "about": "Plane-wave PAW DFT on slabs in the DFT code, with no zero-point terms. A learned potential proposed the structures, r²SCAN+rVV10 converged them, and any other method is a single point on those. This sort of step hasn't been checked against measurements. Where 17 saddles from the same search were set against experiments, mostly for small molecules on silicon and metals, r²SCAN+rVV10's energy from the gas was off by 0.38 eV on average (70% of their mean size), and too low in 16. In a related check of 14 measured bonds of H, O, Cl and I atoms to metals, r²SCAN+rVV10 overbound by a mean 12% (28% in the four with a halogen), where RPBE erred by 5%. The methods' agreement is therefore also counted without them."}], "members": [{"member": "bare Ag(111)", "r²SCAN+rVV10": 0.94, "rev-vdW-DF2": 1.08, "RPBE": 1.48}, {"member": "bare Al(111)", "r²SCAN+rVV10": 0.07, "rev-vdW-DF2": 0.09, "RPBE": 0.4}, {"member": "bare C54-TiSi₂(001)", "note": "Its own record lists a doubt.", "r²SCAN+rVV10": -0.7, "rev-vdW-DF2": -0.61, "RPBE": -0.27}, {"member": "bare Co(0001)", "r²SCAN+rVV10": 0.27, "rev-vdW-DF2": 0.32, "RPBE": 0.7}, {"member": "bare CoSi₂(111), ending in a Si–Co–Si trilayer", "r²SCAN+rVV10": 0.01, "rev-vdW-DF2": 0.12, "RPBE": 0.45}, {"member": "bare Cu(100)", "r²SCAN+rVV10": 0.21, "rev-vdW-DF2": 0.41, "RPBE": 0.81}, {"member": "bare Cu(110)", "r²SCAN+rVV10": 0.03, "rev-vdW-DF2": 0.21, "RPBE": 0.6}, {"member": "bare Cu(111)", "r²SCAN+rVV10": 0.58, "rev-vdW-DF2": 0.74, "RPBE": 1.13}, {"member": "bare Ir(111)", "r²SCAN+rVV10": 0.3, "rev-vdW-DF2": 0.41, "RPBE": 0.81}, {"member": "bare Mo(110)", "r²SCAN+rVV10": -0.29, "rev-vdW-DF2": -0.21, "RPBE": 0.13}, {"member": "bare Nb(110)", "note": "A path with no barrier was found."}, {"member": "bare Ni(100)", "r²SCAN+rVV10": -0.24, "rev-vdW-DF2": 0.14, "RPBE": 0.54}, {"member": "bare Ni(111)", "r²SCAN+rVV10": 0.22, "rev-vdW-DF2": 0.39, "RPBE": 0.76}, {"member": "bare NiAl(110)", "r²SCAN+rVV10": -0.18, "rev-vdW-DF2": -0.11, "RPBE": 0.25}, {"member": "bare NiSi(010), in the setting Pnma, whose b is the shortest axis", "note": "A path with no barrier was found."}, {"member": "bare Pd(111)", "note": "Its own record lists a doubt.", "r²SCAN+rVV10": 0.55, "rev-vdW-DF2": 0.66, "RPBE": 1.06}, {"member": "bare Pt(111)", "note": "Its own record lists a doubt.", "r²SCAN+rVV10": 0.5, "rev-vdW-DF2": 0.63, "RPBE": 1.02}, {"member": "bare Re(0001)", "r²SCAN+rVV10": -0.08, "rev-vdW-DF2": 0.02, "RPBE": 0.38}, {"member": "bare Rh(111)", "note": "Its own record lists a doubt.", "r²SCAN+rVV10": 0.28, "rev-vdW-DF2": 0.38, "RPBE": 0.78}, {"member": "bare Ru(0001)", "r²SCAN+rVV10": 0.05, "rev-vdW-DF2": 0.15, "RPBE": 0.55}, {"member": "bare Ru(10-10)", "note": "Its own record lists a doubt.", "r²SCAN+rVV10": -0.16, "rev-vdW-DF2": -0.09, "RPBE": 0.32}, {"member": "bare RuAl(110)", "note": "Its own record lists a doubt.", "r²SCAN+rVV10": -0.1, "rev-vdW-DF2": -0.06, "RPBE": 0.28}, {"member": "bare Ta(110)", "note": "A path with no barrier was found."}, {"member": "bare TaC(100)", "note": "Its path leads to F (on 1 Ta) + H (on 1 C), in a form 0.50 eV above the lowest product found in r²SCAN+rVV10. The barrier to that one wasn't calculated.", "r²SCAN+rVV10": -0.5, "rev-vdW-DF2": -0.37, "RPBE": -0.02}, {"member": "bare Ti(0001)", "note": "A path with no barrier was found."}, {"member": "bare TiC(100)", "rev-vdW-DF2": -0.43, "RPBE": -0.08}, {"member": "bare TiN(111), ending in Ti", "note": "Its own record lists a doubt.", "r²SCAN+rVV10": -0.55, "rev-vdW-DF2": -0.47, "RPBE": -0.17}, {"member": "bare W(110)", "r²SCAN+rVV10": -0.33, "rev-vdW-DF2": -0.22, "RPBE": 0.13}, {"member": "bare WC(0001), ending in W", "note": "Its path leads to F (on 1 W) + H (on 3 W), in a form 0.75 eV above the lowest product found in r²SCAN+rVV10. The barrier to that one wasn't calculated.", "r²SCAN+rVV10": -0.35, "rev-vdW-DF2": -0.3, "RPBE": 0.07}, {"member": "bare θ-TaN(0001), ending in Ta", "note": "A path with no barrier was found."}]}, {"quantity": "the adsorption energy, in eV", "methods_and_checks": [{"for": ["bare Ag(111)", "bare Al(111)", "bare C54-TiSi₂(001)", "bare CoSi₂(111), ending in a Si–Co–Si trilayer", "bare Cu(100)", "bare Cu(110)", "bare Cu(111)", "bare Ir(111)", "bare Mo(110)", "bare Nb(110)", "bare NiAl(110)", "bare NiSi(010), in the setting Pnma, whose b is the shortest axis", "bare Pt(111)", "bare Re(0001)", "bare Rh(111)", "bare Ru(0001)", "bare Ru(10-10)", "bare RuAl(110)", "bare Ta(110)", "bare TaC(100)", "bare TiC(100)", "bare TiN(111), ending in Ti", "bare W(110)", "bare WC(0001), ending in W", "bare θ-TaN(0001), ending in Ta"], "about": "Plane-wave PAW DFT on slabs in the DFT code, with no zero-point terms. A learned potential proposed the structures, r²SCAN+rVV10 converged them, and any other method is a single point on those. This sort of step hasn't been checked against measurements. Where 17 saddles from the same search were set against experiments, mostly for small molecules on silicon and metals, r²SCAN+rVV10's energy from the gas was off by 0.38 eV on average (70% of their mean size), and too low in 16. In a related check of 14 measured bonds of H, O, Cl and I atoms to metals, r²SCAN+rVV10 overbound by a mean 12% (28% in the four with a halogen), where RPBE erred by 5%. RPBE has no dispersion term, so can put a state that dispersion binds, as it does a large adsorbed molecule, far too high. The methods' agreement is therefore also counted without it."}, {"for": ["bare Co(0001)", "bare Ni(100)", "bare Ni(111)", "bare Pd(111)"], "about": "Plane-wave PAW DFT on slabs in the DFT code, with no zero-point terms. A learned potential proposed the structures, r²SCAN+rVV10 converged them, and any other method is a single point on those. This sort of step hasn't been checked against measurements. Where 17 saddles from the same search were set against experiments, mostly for small molecules on silicon and metals, r²SCAN+rVV10's energy from the gas was off by 0.38 eV on average (70% of their mean size), and too low in 16. In a related check of 14 measured bonds of H, O, Cl and I atoms to metals, r²SCAN+rVV10 overbound by a mean 12% (28% in the four with a halogen), where RPBE erred by 5%. The methods' agreement is therefore also counted without them."}], "members": [{"member": "bare Ag(111)", "r²SCAN+rVV10": -0.21, "rev-vdW-DF2": -0.13, "RPBE": 0.02}, {"member": "bare Al(111)", "r²SCAN+rVV10": -0.17, "rev-vdW-DF2": -0.15, "RPBE": -0.05}, {"member": "bare C54-TiSi₂(001)", "note": "Its own record lists a doubt.", "r²SCAN+rVV10": -0.73, "rev-vdW-DF2": -0.63, "RPBE": -0.32}, {"member": "bare Co(0001)", "r²SCAN+rVV10": -0.24, "rev-vdW-DF2": -0.15, "RPBE": 0.09}, {"member": "bare CoSi₂(111), ending in a Si–Co–Si trilayer", "r²SCAN+rVV10": -0.23, "rev-vdW-DF2": -0.22, "RPBE": -0.09}, {"member": "bare Cu(100)", "r²SCAN+rVV10": -0.25, "rev-vdW-DF2": -0.15, "RPBE": 0.03}, {"member": "bare Cu(110)", "r²SCAN+rVV10": -0.35, "rev-vdW-DF2": -0.22, "RPBE": 0.01}, {"member": "bare Cu(111)", "r²SCAN+rVV10": -0.2, "rev-vdW-DF2": -0.13, "RPBE": 0.01}, {"member": "bare Ir(111)", "r²SCAN+rVV10": -0.23, "rev-vdW-DF2": -0.13, "RPBE": 0.11}, {"member": "bare Mo(110)", "r²SCAN+rVV10": -0.41, "RPBE": -0.03}, {"member": "bare Nb(110)", "note": "Its own record lists a doubt.", "r²SCAN+rVV10": -0.42, "rev-vdW-DF2": -0.32, "RPBE": -0.06}, {"member": "bare Ni(100)", "r²SCAN+rVV10": -0.33, "rev-vdW-DF2": -0.07, "RPBE": 0.23}, {"member": "bare Ni(111)", "r²SCAN+rVV10": -0.26, "rev-vdW-DF2": -0.12, "RPBE": 0.13}, {"member": "bare NiAl(110)", "r²SCAN+rVV10": -0.28, "rev-vdW-DF2": -0.22, "RPBE": 0.04}, {"member": "bare NiSi(010), in the setting Pnma, whose b is the shortest axis", "note": "Its own record lists a doubt.", "r²SCAN+rVV10": -0.36, "rev-vdW-DF2": -0.24, "RPBE": 0.0}, {"member": "bare Pd(111)", "note": "Its own record lists a doubt.", "r²SCAN+rVV10": -0.28, "rev-vdW-DF2": -0.17, "RPBE": 0.03}, {"member": "bare Pt(111)", "note": "Its own record lists a doubt.", "r²SCAN+rVV10": -0.24, "rev-vdW-DF2": -0.15, "RPBE": 0.05}, {"member": "bare Re(0001)", "r²SCAN+rVV10": -0.33, "rev-vdW-DF2": -0.22, "RPBE": 0.05}, {"member": "bare Rh(111)", "note": "Its own record lists a doubt.", "r²SCAN+rVV10": -0.28, "rev-vdW-DF2": -0.17, "RPBE": 0.08}, {"member": "bare Ru(0001)", "r²SCAN+rVV10": -0.33, "rev-vdW-DF2": -0.2, "RPBE": 0.08}, {"member": "bare Ru(10-10)", "note": "Its own record lists a doubt.", "r²SCAN+rVV10": -0.46, "rev-vdW-DF2": -0.35, "RPBE": -0.06}, {"member": "bare RuAl(110)", "note": "Its own record lists a doubt.", "r²SCAN+rVV10": -0.34, "rev-vdW-DF2": -0.25, "RPBE": -0.02}, {"member": "bare Ta(110)", "r²SCAN+rVV10": -0.42, "rev-vdW-DF2": -0.3, "RPBE": -0.04}, {"member": "bare TaC(100)", "r²SCAN+rVV10": -0.55, "rev-vdW-DF2": -0.43, "RPBE": -0.12}, {"member": "bare TiC(100)", "r²SCAN+rVV10": -0.56, "rev-vdW-DF2": -0.46, "RPBE": -0.15}, {"member": "bare TiN(111), ending in Ti", "note": "Its own record lists a doubt.", "r²SCAN+rVV10": -0.56, "rev-vdW-DF2": -0.47, "RPBE": -0.19}, {"member": "bare W(110)", "r²SCAN+rVV10": -0.41, "rev-vdW-DF2": -0.3, "RPBE": -0.01}, {"member": "bare WC(0001), ending in W", "r²SCAN+rVV10": -0.44, "rev-vdW-DF2": -0.36, "RPBE": -0.05}, {"member": "bare θ-TaN(0001), ending in Ta", "note": "Its own record lists a doubt.", "r²SCAN+rVV10": -0.47, "rev-vdW-DF2": -0.36, "RPBE": -0.05}]}, {"quantity": "the reaction energy, in eV", "methods_and_checks": [{"for": ["bare Ag(111)", "bare Al(111)", "bare C54-TiSi₂(001)", "bare CoSi₂(111), ending in a Si–Co–Si trilayer", "bare Cu(100)", "bare Cu(110)", "bare Cu(111)", "bare Ir(111)", "bare Mo(110)", "bare Nb(110)", "bare NiAl(110)", "bare NiSi(010), in the setting Pnma, whose b is the shortest axis", "bare Pt(111)", "bare Re(0001)", "bare Rh(111)", "bare Ru(0001)", "bare Ru(10-10)", "bare RuAl(110)", "bare Ta(110)", "bare TaC(100)", "bare TiC(100)", "bare TiN(111), ending in Ti", "bare W(110)", "bare WC(0001), ending in W", "bare θ-TaN(0001), ending in Ta"], "about": "Plane-wave PAW DFT on slabs in the DFT code, with no zero-point terms. A learned potential proposed the structures, r²SCAN+rVV10 converged them, and any other method is a single point on those. This sort of step hasn't been checked against measurements. Where 17 saddles from the same search were set against experiments, mostly for small molecules on silicon and metals, r²SCAN+rVV10's energy from the gas was off by 0.38 eV on average (70% of their mean size), and too low in 16. In a related check of 14 measured bonds of H, O, Cl and I atoms to metals, r²SCAN+rVV10 overbound by a mean 12% (28% in the four with a halogen), where RPBE erred by 5%. RPBE has no dispersion term, so can put a state that dispersion binds, as it does a large adsorbed molecule, far too high. The methods' agreement is therefore also counted without it. A member's note names its product. In a plain one just one of the gas's bonds has parted, no halogen has taken the site of one of the surface's anions, and no two of those have bonded. A product that has reacted further can lie far lower, and so doesn't compare with plain ones."}, {"for": ["bare Co(0001)", "bare Ni(100)", "bare Ni(111)", "bare Pd(111)", "bare Ti(0001)"], "about": "Plane-wave PAW DFT on slabs in the DFT code, with no zero-point terms. A learned potential proposed the structures, r²SCAN+rVV10 converged them, and any other method is a single point on those. This sort of step hasn't been checked against measurements. Where 17 saddles from the same search were set against experiments, mostly for small molecules on silicon and metals, r²SCAN+rVV10's energy from the gas was off by 0.38 eV on average (70% of their mean size), and too low in 16. In a related check of 14 measured bonds of H, O, Cl and I atoms to metals, r²SCAN+rVV10 overbound by a mean 12% (28% in the four with a halogen), where RPBE erred by 5%. The methods' agreement is therefore also counted without them. A member's note names its product. In a plain one just one of the gas's bonds has parted, no halogen has taken the site of one of the surface's anions, and no two of those have bonded. A product that has reacted further can lie far lower, and so doesn't compare with plain ones."}], "members": [{"member": "bare Ag(111)", "note": "Its path ends as F (on 1 Ag) + H (on 3 Ag). It's to the lowest product found, which is at another bond or site than the path. The path's own is +0.36 eV in r²SCAN+rVV10. The lowest product found is F (on 3 Ag) + H (on 3 Ag).", "r²SCAN+rVV10": 0.01, "rev-vdW-DF2": 0.36, "RPBE": 0.81}, {"member": "bare Al(111)", "note": "Its path ends as F (on 1 Al) + H (on 3 Al).", "r²SCAN+rVV10": -1.27, "rev-vdW-DF2": -1.21, "RPBE": -0.83}, {"member": "bare C54-TiSi₂(001)", "note": "Its own record lists a doubt. Its path ends as F (on 1 Ti) + H (on 1 Si). It's to the lowest product found, which is at another bond or site than the path. The path's own is -2.19 eV in r²SCAN+rVV10. The lowest product found is F (on 1 Ti) + H (on 1 Si and 1 Ti).", "r²SCAN+rVV10": -2.3, "rev-vdW-DF2": -2.17, "RPBE": -1.78}, {"member": "bare Co(0001)", "note": "Its path ends as F (on 3 Co) + H (on 3 Co). It's to the lowest product found, which is at another bond or site than the path. The path's own is -1.31 eV in r²SCAN+rVV10. The lowest product found is another form of F (on 3 Co) + H (on 3 Co).", "r²SCAN+rVV10": -1.5, "rev-vdW-DF2": -0.92, "RPBE": -0.44}, {"member": "bare CoSi₂(111), ending in a Si–Co–Si trilayer", "note": "Its path ends as F (on 1 Si) + H (on 1 Co and 1 Si).", "r²SCAN+rVV10": -1.9, "rev-vdW-DF2": -1.56, "RPBE": -1.19}, {"member": "bare Cu(100)", "note": "Its path ends as F (on 2 Cu) + H (on 2 Cu). It's to the lowest product found, which is at another bond or site than the path. The path's own is -0.75 eV in r²SCAN+rVV10. The lowest product found is F (on 4 Cu) + H (on 4 Cu).", "r²SCAN+rVV10": -0.83, "rev-vdW-DF2": -0.38, "RPBE": 0.04}, {"member": "bare Cu(110)", "note": "Its path ends as F (on 2 Cu) + H (on 3 Cu).", "r²SCAN+rVV10": -1.02, "rev-vdW-DF2": -0.61, "RPBE": -0.23}, {"member": "bare Cu(111)", "note": "Its path ends as F (on 3 Cu) + H (on 3 Cu).", "r²SCAN+rVV10": -0.7, "rev-vdW-DF2": -0.27, "RPBE": 0.22}, {"member": "bare Ir(111)", "note": "Its path ends as F (on 1 Ir) + H (on 1 Ir).", "rev-vdW-DF2": -0.12, "RPBE": 0.27}, {"member": "bare Mo(110)", "note": "Its path ends as F (on 3 Mo) + H (on 3 Mo).", "r²SCAN+rVV10": -2.27, "rev-vdW-DF2": -1.97, "RPBE": -1.47}, {"member": "bare Nb(110)", "note": "Its own record lists a doubt. Its path ends as F (on 3 Nb) + H (on 3 Nb). It's to the lowest product found, which is at another bond or site than the path. The path's own is -2.79 eV in r²SCAN+rVV10. The lowest product found is another form of F (on 3 Nb) + H (on 3 Nb).", "r²SCAN+rVV10": -3.3, "rev-vdW-DF2": -2.87, "RPBE": -2.38}, {"member": "bare Ni(100)", "note": "Its path ends as F (on 2 Ni) + H (on 2 Ni). It's to the lowest product found, which is at another bond or site than the path. The path's own is -1.40 eV in r²SCAN+rVV10. The lowest product found is F (on 2 Ni) + H (on 4 Ni).", "r²SCAN+rVV10": -1.46, "rev-vdW-DF2": -0.92, "RPBE": -0.49}, {"member": "bare Ni(111)", "note": "Its path ends as F (on 3 Ni) + H (on 3 Ni).", "r²SCAN+rVV10": -1.19, "rev-vdW-DF2": -0.64, "RPBE": -0.14}, {"member": "bare NiAl(110)", "note": "Its path ends as F (on 1 Al) + H (on 1 Al and 2 Ni).", "r²SCAN+rVV10": -1.51, "rev-vdW-DF2": -1.35, "RPBE": -0.97}, {"member": "bare NiSi(010), in the setting Pnma, whose b is the shortest axis", "note": "Its own record lists a doubt. Its path ends as F (on 1 Si) + H (on 1 Si).", "r²SCAN+rVV10": -2.55, "rev-vdW-DF2": -2.2, "RPBE": -1.88}, {"member": "bare Pd(111)", "note": "Its own record lists a doubt. Its path ends as F (on 3 Pd) + H (on 3 Pd).", "r²SCAN+rVV10": -0.34, "rev-vdW-DF2": 0.01, "RPBE": 0.54}, {"member": "bare Pt(111)", "note": "Its own record lists a doubt. Its path ends as F (on 1 Pt) + H (on 1 Pt).", "r²SCAN+rVV10": 0.16, "rev-vdW-DF2": 0.38, "RPBE": 0.74}, {"member": "bare Re(0001)", "note": "Its path ends as F (on 3 Re) + H (on 3 Re). It's to the lowest product found, which is at another bond or site than the path. The path's own is -1.59 eV in r²SCAN+rVV10. The lowest product found is another form of F (on 3 Re) + H (on 3 Re).", "r²SCAN+rVV10": -1.65, "rev-vdW-DF2": -1.26, "RPBE": -0.74}, {"member": "bare Rh(111)", "note": "Its own record lists a doubt. Its path ends as F (on 3 Rh) + H (on 3 Rh).", "r²SCAN+rVV10": -0.63, "rev-vdW-DF2": -0.33, "RPBE": 0.18}, {"member": "bare Ru(0001)", "note": "Its path ends as F (on 3 Ru) + H (on 3 Ru). It's to the lowest product found, which is at another bond or site than the path. The path's own is -1.17 eV in r²SCAN+rVV10. The lowest product found is another form of F (on 3 Ru) + H (on 3 Ru).", "r²SCAN+rVV10": -1.25, "rev-vdW-DF2": -0.99, "RPBE": -0.5}, {"member": "bare Ru(10-10)", "note": "Its own record lists a doubt. Its path ends as F (on 1 Ru) + H (on 3 Ru). It's to the lowest product found, which is at another bond or site than the path. The path's own is -1.13 eV in r²SCAN+rVV10. The lowest product found is F (on 2 Ru) + H (on 3 Ru).", "r²SCAN+rVV10": -1.39, "rev-vdW-DF2": -1.21, "RPBE": -0.78}, {"member": "bare RuAl(110)", "note": "Its own record lists a doubt. Its path ends as F (on 1 Al) + H (on 1 Al and 2 Ru).", "r²SCAN+rVV10": -1.81, "rev-vdW-DF2": -1.5, "RPBE": -1.01}, {"member": "bare Ta(110)", "note": "Its path ends as F (on 3 Ta) + H (on 3 Ta).", "r²SCAN+rVV10": -3.31, "rev-vdW-DF2": -2.82, "RPBE": -2.36}, {"member": "bare TaC(100)", "note": "Its path ends as F (on 1 Ta) + H (on 1 C). It's to the lowest product found, which is at another bond or site than the path. The path's own is -1.42 eV in r²SCAN+rVV10. The lowest product found is F (on 1 Ta) + H (on 1 Ta).", "r²SCAN+rVV10": -1.92, "rev-vdW-DF2": -1.63, "RPBE": -1.36}, {"member": "bare Ti(0001)", "note": "Its own record lists a doubt. Its path ends as F (on 3 Ti) + H (on 3 Ti). It's to the lowest product found, which is at another bond or site than the path. The path's own is -3.91 eV in r²SCAN+rVV10. The lowest product found is another form of F (on 3 Ti) + H (on 3 Ti).", "r²SCAN+rVV10": -4.11, "rev-vdW-DF2": -3.94, "RPBE": -3.36}, {"member": "bare TiC(100)", "note": "Its path ends as F (on 1 Ti) + H (on 1 C).", "r²SCAN+rVV10": -1.28, "rev-vdW-DF2": -1.1, "RPBE": -0.74}, {"member": "bare TiN(111), ending in Ti", "note": "Its own record lists a doubt. Its path ends as F (on 3 Ti) + H (on 3 Ti). It's to the lowest product found, which is at another bond or site than the path. The path's own is -3.79 eV in r²SCAN+rVV10. The lowest product found is another form of F (on 3 Ti) + H (on 3 Ti).", "r²SCAN+rVV10": -4.15, "rev-vdW-DF2": -4.0, "RPBE": -3.34}, {"member": "bare W(110)", "note": "Its path ends as F (on 1 W) + H (on 2 W). It's to the lowest product found, which is at another bond or site than the path. The path's own is -2.03 eV in r²SCAN+rVV10. The lowest product found is F (on 2 W) + H (on 3 W).", "r²SCAN+rVV10": -2.19, "rev-vdW-DF2": -1.89, "RPBE": -1.43}, {"member": "bare WC(0001), ending in W", "note": "Its path ends as F (on 1 W) + H (on 3 W). It's to the lowest product found, which is at another bond or site than the path. The path's own is -1.96 eV in r²SCAN+rVV10. The lowest product found is F (on 3 W) + H (on 3 W).", "r²SCAN+rVV10": -2.71, "rev-vdW-DF2": -2.32, "RPBE": -1.73}, {"member": "bare θ-TaN(0001), ending in Ta", "note": "Its own record lists a doubt. Its path ends as F (on 3 Ta) + H (on 3 Ta). It's to the lowest product found, which is at another bond or site than the path. The path's own is -3.80 eV in r²SCAN+rVV10. The lowest product found is another form of F (on 3 Ta) + H (on 3 Ta).", "r²SCAN+rVV10": -3.95, "rev-vdW-DF2": -3.43, "RPBE": -2.85}]}]}